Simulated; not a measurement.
{"material": "amorphous SiO₂/largely crystalline HfO₂ with an oxide layer of 75% Ge and 25% Ce", "family": "dipole layers between amorphous silica and largely crystalline hafnia", "design": {"dopant": "Ge", "codopant": "Ce", "share": 25}, "added_cations_1e14_per_cm2": {"Ce": 1.81, "Ge": 5.44}, "method": "Learned potentials made this structure. NEP89 quenched the two films, and PET-MAD relaxed them, and then, with every mass set to 25 u, melted the middle of the stack at 5000 K, held it at 3200 K for 4.5 ps, cooled it to 1400 K in 9 ps and then to 100 K, and relaxed it. r²SCAN at 500 eV (PAW, Γ point, dipole correction) then relaxed it for up to 12 steps, towards 0.12 eV/Å. Atoms tagged 0 stayed where the potentials put them, and those tagged 2 moved as one body. The undoped stacks' and crystalline oxides' values were calculated beforehand in the DFT code, with the same PAW files. A threshold shift is the vacuum step of a blank, which is the same stack with a layer of HfO₂, less this stack's.", "check_against_measurements": "This method missed its check: for six elements, differences between mean shifts were 0.32 V off, where 0.25 was allowed and predicting no change gives 0.44. That supports a large change's direction, and not its size. The other quantities are unchecked. No measured shift was compared for Ce. No measured shift was compared for Ge.", "limits": "There is no silicon channel, gate metal or fixed charge, and the layer was put at the interface by hand. The potentials have no explicit long-range electrostatics. PET-MAD's energies favour large dipoles more than r²SCAN's do, so it probably exaggerates differences between layers. The slab's free faces can set its gap. The melt's height is fixed by an assumed volume for each oxide, which the added thickness mostly repeats.", "note": "This is one small glass. Its step scatters from glass to glass by 0.6 to 1.2 V, depending on the layer, so only the mean of many is a prediction. A state's shares are as the DFT code divides it among the atoms, and another division would give other shares.", "zero_of_the_shifts": "The blank only adds HfO₂ to HfO₂, which should shift nothing, yet its vacuum step lies 0.26 ± 0.05 V from that of the stack with no layer, for an unknown cause. So the zero of these shifts is unsure by about that much, and those from the blank were mostly more negative than the measured ones.", "threshold_shift_of_all_cells_V": {"mean": -0.281, "standard_error": 0.07, "cells": 121, "mean_from_the_stack_with_no_layer": -0.006}, "r2SCAN": {"vacuum_step_hafnia_less_silica_eV": -0.942, "slab_gap_eV": 1.08, "highest_filled_state_shares": {"O": 0.96, "Si": 0.0, "Hf": 0.04, "Ge": 0.0, "Ce": 0.0}, "lowest_empty_state_shares": {"O": 0.04, "Si": 0.0, "Hf": 0.0, "Ge": 0.0, "Ce": 0.96}, "threshold_shift_V": -0.486, "largest_force_left_eV_per_angstrom": 0.085, "dopants": {"Ce": {"effective_coordination_number": 4.41, "oxygen_bond_angstrom": 2.216, "share_of_its_oxygens_on_Si": 0.73, "share_of_its_oxygens_on_Hf": 0.18}, "Ge": {"effective_coordination_number": 3.91, "oxygen_bond_angstrom": 1.753, "share_of_its_oxygens_on_Si": 0.3, "share_of_its_oxygens_on_Hf": 0.55}}, "Si_O_Si_bridges": 42, "oxygens_on_one_Si": 12, "O_O_bonds": 0}, "structure_from_the_learned_potentials": {"cell_angstrom": [10.5, 10.5, 29.0], "elements": "O Si Si Si O O O Si O O O Si Si O Si O Si Si Si O Si O O Si O O O Si Si O O O O O Si O O Si O O Si O O O O Si O O Si O O O O Si O Si O O O Si Si O O Si O O O O O O O O O O O O O O O Hf O O O Hf O O O Hf O O Hf O Hf O O O O Hf O O O Hf O O Hf O O Hf Hf Hf O O O Hf O Hf O O O O O Hf Hf Hf Hf O O O Hf Hf O O Hf O O O Hf Hf Hf O Hf O O O Ge Ge O Ce O O Ge O O O Ge O Ce O O Ge O O O O O O O Ge", "tags": "001111000001101110010001101001100011101001111100110101001111100011011110122121111112121212212111211222211221211221212212121221111222122211212221111111111111111111111111", "positions_angstrom": [[3.377, 3.662, 5.736], [4.443, 4.417, 6.719], [6.9, 6.295, 8.923], [4.107, 0.976, 12.169], [1.74, 3.594, 11.081], [2.801, 7.523, 11.911], [4.053, 10.207, 8.184], [3.452, 9.07, 7.181], [10.32, 10.194, 5.549], [0.429, 7.787, 6.832], [9.6, 4.135, 7.047], [4.318, 7.604, 11.318], [4.793, 10.123, 9.604], [0.727, 4.237, 5.092], [5.288, 3.596, 9.286], [4.133, 0.735, 10.58], [1.236, 7.716, 11.435], [1.226, 7.245, 8.181], [0.24, 4.218, 8.166], [7.673, 2.898, 13.615], [5.361, 7.169, 6.664], [0.87, 9.965, 8.004], [9.397, 2.346, 5.058], [7.25, 7.854, 11.622], [0.728, 1.321, 9.874], [4.699, 8.564, 6.277], [7.285, 0.424, 14.383], [9.644, 3.925, 5.46], [10.428, 0.563, 8.679], [0.316, 6.588, 12.186], [9.08, 10.342, 9.239], [4.219, 6.012, 6.597], [7.773, 5.666, 7.691], [6.551, 6.678, 5.672], [0.443, 2.711, 10.672], [4.582, 3.516, 10.751], [10.151, 3.594, 9.527], [0.819, 9.331, 6.504], [5.638, 1.361, 12.54], [2.749, 7.837, 8.019], [1.814, 3.294, 5.938], [7.467, 7.116, 10.172], [3.089, 2.101, 12.686], [7.848, 9.324, 11.41], [6.413, 2.494, 9.206], [2.496, 3.579, 12.511], [6.019, 4.172, 6.327], [0.948, 5.666, 8.277], [7.801, 10.437, 10.244], [6.394, 10.212, 9.462], [9.992, 1.498, 7.426], [8.223, 7.159, 12.697], [1.41, 1.772, 5.528], [4.856, 4.812, 11.719], [2.364, 9.515, 6.053], [7.235, 5.285, 6.182], [6.332, 4.683, 12.294], [3.615, 4.704, 12.776], [0.949, 7.7, 9.813], [6.502, 1.703, 13.854], [9.322, 5.993, 12.463], [4.112, 3.984, 8.244], [5.928, 7.349, 8.192], [10.37, 1.303, 5.844], [1.418, 3.811, 13.732], [7.947, 1.315, 11.042], [1.483, 3.366, 7.536], [1.279, 6.152, 15.306], [4.326, 8.694, 10.167], [6.285, 4.915, 9.491], [4.531, 6.103, 10.796], [8.346, 4.826, 5.065], [0.043, 3.822, 18.676], [3.394, 5.252, 22.124], [10.392, 0.001, 22.121], [8.623, 6.078, 20.312], [6.892, 7.779, 21.934], [5.514, 3.778, 20.044], [5.357, 3.698, 17.291], [10.384, 5.542, 19.512], [4.398, 8.984, 18.793], [9.129, 1.372, 15.968], [1.797, 5.976, 20.203], [10.394, 3.778, 23.51], [7.442, 1.463, 17.921], [8.642, 2.484, 23.881], [8.916, 5.058, 11.229], [1.643, 1.114, 22.404], [1.61, 1.042, 20.294], [5.142, 7.736, 23.889], [3.394, 3.776, 23.507], [6.34, 5.416, 15.054], [5.145, 1.113, 22.404], [3.045, 1.942, 16.094], [9.799, 8.994, 18.98], [7.907, 8.803, 16.954], [3.392, 2.525, 21.92], [7.408, 0.109, 16.376], [7.881, 3.722, 19.094], [1.647, 4.924, 23.941], [3.393, 10.498, 22.118], [8.643, 6.37, 22.421], [1.642, 2.484, 23.874], [3.532, 4.535, 15.628], [1.751, 2.069, 17.673], [8.643, 10.181, 23.938], [10.394, 5.254, 22.128], [6.789, 2.086, 19.751], [10.392, 9.033, 23.516], [5.203, 5.784, 16.698], [2.389, 8.902, 15.038], [5.143, 2.483, 23.876], [10.386, 2.529, 21.923], [3.949, 9.318, 16.789], [5.144, 4.923, 23.939], [10.328, 0.139, 19.816], [10.384, 7.78, 21.935], [8.64, 7.738, 23.896], [2.684, 0.26, 17.895], [6.892, 2.527, 21.921], [5.7, 7.89, 12.169], [8.642, 1.117, 22.406], [6.811, 5.402, 19.706], [5.145, 6.365, 22.417], [6.894, 3.776, 23.509], [8.585, 1.065, 20.301], [5.126, 0.998, 20.226], [4.946, 6.318, 20.335], [3.313, 0.017, 19.777], [3.393, 9.032, 23.513], [6.895, 5.252, 22.126], [1.644, 10.179, 23.935], [9.051, 2.836, 17.584], [5.142, 10.179, 23.936], [1.64, 7.737, 23.888], [8.645, 4.925, 23.942], [3.215, 7.466, 19.43], [3.663, 4.467, 19.909], [6.893, 9.031, 23.515], [2.865, 3.024, 18.907], [1.643, 6.366, 22.418], [6.894, 10.499, 22.121], [3.391, 7.777, 21.932], [5.523, 2.44, 14.871], [1.917, 9.815, 13.526], [9.412, 8.156, 17.512], [0.94, 0.634, 14.079], [7.699, 3.354, 10.985], [4.653, 7.608, 16.205], [3.678, 5.688, 18.307], [1.797, 4.5, 15.33], [0.796, 3.321, 16.201], [2.3, 7.9, 17.53], [9.199, 5.094, 13.84], [1.437, 7.719, 16.037], [10.399, 8.515, 16.084], [10.025, 2.158, 14.226], [3.553, 10.152, 12.958], [0.926, 9.128, 12.238], [7.705, 4.513, 14.612], [9.933, 6.522, 17.877], [10.035, 2.535, 11.985], [2.064, 8.984, 20.039], [5.448, 0.002, 16.488], [8.489, 3.927, 16.064], [10.427, 1.264, 18.168], [6.614, 6.198, 17.988], [4.415, 2.956, 16.082]]}, "structure_after_r2SCAN": {"cell_angstrom": [10.5, 10.5, 29.0], "elements": "O Si Si Si O O O Si O O O Si Si O Si O Si Si Si O Si O O Si O O O Si Si O O O O O Si O O Si O O Si O O O O Si O O Si O O O O Si O Si O O O Si Si O O Si O O O O O O O O O O O O O O O Hf O O O Hf O O O Hf O O Hf O Hf O O O O Hf O O O Hf O O Hf O O Hf Hf Hf O O O Hf O Hf O O O O O Hf Hf Hf Hf O O O Hf Hf O O Hf O O O Hf Hf Hf O Hf O O O Ge Ge O Ce O O Ge O O O Ge O Ce O O Ge O O O O O O O Ge", "tags": "001111000001101110010001101001100011101001111100110101001111100011011110122121111112121212212111211222211221211221212212121221111222122211212221111111111111111111111111", "positions_angstrom": [[3.377, 3.662, 5.736], [4.443, 4.417, 6.719], [6.901, 6.295, 8.922], [4.1, 0.895, 12.178], [1.757, 3.543, 11.108], [2.806, 7.497, 11.904], [4.053, 10.207, 8.184], [3.452, 9.07, 7.181], [10.32, 10.194, 5.549], [0.429, 7.787, 6.832], [9.6, 4.135, 7.047], [4.332, 7.587, 11.335], [4.783, 10.098, 9.609], [0.727, 4.237, 5.092], [5.289, 3.602, 9.282], [4.078, 0.684, 10.584], [1.236, 7.665, 11.438], [1.226, 7.245, 8.181], [0.24, 4.218, 8.166], [7.644, 2.776, 13.604], [5.361, 7.169, 6.664], [0.87, 9.965, 8.004], [9.397, 2.346, 5.058], [7.268, 7.844, 11.626], [0.709, 1.304, 9.891], [4.699, 8.564, 6.277], [7.246, 0.311, 14.398], [9.644, 3.925, 5.46], [10.428, 0.563, 8.679], [0.325, 6.519, 12.179], [9.074, 10.318, 9.209], [4.219, 6.012, 6.597], [7.773, 5.666, 7.691], [6.551, 6.678, 5.672], [0.44, 2.699, 10.687], [4.618, 3.498, 10.76], [10.172, 3.584, 9.531], [0.819, 9.331, 6.504], [5.659, 1.22, 12.496], [2.749, 7.837, 8.019], [1.814, 3.294, 5.938], [7.47, 7.109, 10.173], [3.123, 2.047, 12.711], [7.876, 9.311, 11.408], [6.406, 2.492, 9.184], [2.497, 3.51, 12.544], [6.019, 4.172, 6.327], [0.948, 5.666, 8.277], [7.815, 10.42, 10.236], [6.385, 10.212, 9.491], [9.992, 1.498, 7.426], [8.245, 7.132, 12.689], [1.41, 1.772, 5.528], [4.848, 4.776, 11.758], [2.364, 9.515, 6.053], [7.235, 5.285, 6.182], [6.325, 4.644, 12.337], [3.604, 4.648, 12.798], [0.947, 7.69, 9.818], [6.478, 1.584, 13.838], [9.319, 5.942, 12.444], [4.112, 3.984, 8.244], [5.928, 7.349, 8.192], [10.37, 1.303, 5.844], [1.409, 3.708, 13.757], [7.995, 1.303, 11.019], [1.483, 3.366, 7.536], [1.274, 6.016, 15.322], [4.346, 8.651, 10.158], [6.27, 4.927, 9.489], [4.545, 6.076, 10.848], [8.346, 4.826, 5.065], [-0.014, 3.694, 18.693], [3.384, 5.059, 22.143], [10.383, -0.192, 22.14], [8.612, 5.886, 20.332], [6.883, 7.587, 21.953], [5.494, 3.589, 20.062], [5.383, 3.499, 17.274], [10.38, 5.396, 19.542], [4.405, 8.803, 18.821], [9.156, 1.201, 15.946], [1.805, 5.787, 20.218], [10.384, 3.585, 23.529], [7.458, 1.278, 17.926], [8.632, 2.292, 23.9], [8.903, 5.039, 11.189], [1.634, 0.922, 22.423], [1.604, 0.858, 20.305], [5.133, 7.544, 23.908], [3.384, 3.584, 23.526], [6.348, 5.28, 15.092], [5.136, 0.921, 22.423], [3.039, 1.755, 16.102], [9.758, 8.86, 18.98], [7.898, 8.636, 16.931], [3.382, 2.333, 21.939], [7.41, -0.05, 16.378], [7.843, 3.538, 19.083], [1.638, 4.732, 23.96], [3.384, 10.306, 22.137], [8.634, 6.177, 22.44], [1.633, 2.291, 23.894], [3.518, 4.367, 15.653], [1.761, 1.873, 17.686], [8.634, 9.988, 23.957], [10.385, 5.061, 22.147], [6.778, 1.902, 19.761], [10.383, 8.841, 23.535], [5.192, 5.618, 16.735], [2.384, 8.775, 15.042], [5.134, 2.29, 23.895], [10.376, 2.337, 21.942], [3.973, 9.151, 16.822], [5.134, 4.731, 23.958], [10.308, -0.012, 19.832], [10.375, 7.588, 21.954], [8.631, 7.545, 23.915], [2.69, 0.077, 17.923], [6.882, 2.335, 21.94], [5.719, 7.891, 12.175], [8.633, 0.925, 22.425], [6.799, 5.213, 19.732], [5.136, 6.173, 22.436], [6.885, 3.584, 23.528], [8.571, 0.896, 20.321], [5.122, 0.812, 20.243], [4.928, 6.122, 20.352], [3.311, -0.177, 19.812], [3.384, 8.84, 23.532], [6.886, 5.06, 22.145], [1.635, 9.987, 23.954], [9.042, 2.679, 17.591], [5.133, 9.987, 23.955], [1.631, 7.545, 23.907], [8.636, 4.733, 23.961], [3.22, 7.28, 19.437], [3.65, 4.282, 19.938], [6.884, 8.839, 23.534], [2.853, 2.86, 18.902], [1.634, 6.174, 22.437], [6.885, 10.307, 22.14], [3.382, 7.585, 21.952], [5.436, 2.324, 14.785], [1.913, 9.724, 13.556], [9.4, 8.002, 17.517], [0.945, 0.562, 14.089], [7.661, 3.335, 11.001], [4.645, 7.436, 16.222], [3.684, 5.496, 18.318], [1.786, 4.362, 15.371], [0.795, 3.166, 16.225], [2.306, 7.738, 17.543], [9.164, 4.999, 13.792], [1.442, 7.585, 16.05], [10.408, 8.38, 16.113], [10.007, 2.072, 14.243], [3.542, 10.078, 12.972], [0.911, 9.058, 12.267], [7.695, 4.389, 14.594], [9.935, 6.38, 17.905], [10.046, 2.515, 12.01], [2.068, 8.785, 20.063], [5.453, -0.147, 16.502], [8.53, 3.728, 15.992], [10.411, 1.12, 18.183], [6.6, 6.02, 18.023], [4.402, 2.78, 16.081]]}, "run_times": ["melt and quench of 2 cells with the learned potential PET-MAD, 64 runs (168 atoms): 2,099 to 6,248 s each on 4 vCPUs (AMD EPYC, Intel Xeon).", "r²SCAN relaxation, 127 runs (168 atoms): 336 to 10,335 s each on 16 vCPUs (AMD EPYC, Intel Xeon).", "HSE06 single point, 4 runs (168 atoms): 605 to 1,280 s each on 16 vCPUs (AMD EPYC, Intel Xeon)."]}